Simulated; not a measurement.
{"formula": "Sc6PdSn2", "space_group": "P-62m", "property": "electric field gradients and quadrupole couplings", "method": {"name": "r²SCAN", "program": "our DFT code", "known_error": "In our tests on 74 crystals, none a known magnet or with a U, 83 quadrupole couplings lay typically 10% from the measured ones, but small ones can be far off, and in four salts with nearly degenerate d orbitals Fe's Mössbauer splittings were mostly 1.6 to 3 times too large."}, "notes": ["The gradients are for atoms at rest. Vzz is the tensor's principal value of largest size. A coupling is the size of eQVzz/h, for the isotope's tabulated quadrupole moment Q (Stone, IAEA, INDC(NDS)-0833, 2021). A site's number counts its element's sites in the structure's order.", "Spin–orbit coupling is left out, which can move the gradients at and beside Sn. In our tests it moved some heavy elements' by next to nothing, and Bi's in Bi₂Se₃ by over half.", "The gradient at Pd is what is left of large parts that cancel. In our repeats of gradients over 0.3 × 10²¹ V/m² that passed our other checks, our DFT code's and VASP's sizes differed by over a quarter at 3 of 36 sites of Pd and 12 of 55 of Pt.", "The gradients are those of the magnetic state, whose order, uneven filling of the orbitals or slight distortion can give a site a gradient or an asymmetry that the structure's symmetry forbids. Where it makes a site's atoms differ, the largest is given. An NQR line leaves out the hyperfine field of that order, which would split it.", "The remaining notes are on the crystal's structure and ground state.", "r²SCAN can give a metal moments that are too large, or that the real one lacks, and can choose the wrong order."], "caution": "Some of these results are doubtful; see the notes after them.", "values": {"sites": {"Sc1": {"Vzz_1e21_V_per_m2": 1.14, "asymmetry": 0.43, "Vzz_axis": "at right angles to c", "isotope": "45Sc", "quadrupole_coupling_size_MHz": 6.09, "highest_NQR_line_MHz": 1.28}, "Sc2": {"Vzz_1e21_V_per_m2": 1.19, "asymmetry": 0.19, "Vzz_axis": "at right angles to c", "isotope": "45Sc", "quadrupole_coupling_size_MHz": 6.35, "highest_NQR_line_MHz": 1.35}, "Pd": {"Vzz_1e21_V_per_m2": 16.6, "asymmetry": 0.0, "isotope": "105Pd", "quadrupole_coupling_size_MHz": 264, "highest_NQR_line_MHz": 79.3}, "Sn": {"Vzz_1e21_V_per_m2": 15.6, "asymmetry": 0.0}}}, "structure": {"cell": {"a": 8.015, "c": 3.667}, "sites": [["Sc", "3f", 0.3974, 0, 0], ["Sc", "3g", 0.7518, 0, 0.5], ["Pd", "1a", 0, 0, 0], ["Sn", "2d", "1/3", "2/3", 0.5]], "relaxed_in": "r²SCAN", "starting_structure": "a calculated one from the Alexandria database"}, "ground_state": {"method": "r²SCAN", "program": "our DFT code", "energy_above_hull_meV_per_atom": 31, "magnetic_order": "ferromagnetic"}, "notes_on_the_results": {"notes": ["At Pd and Sn, a coarser mesh of k-points may change the gradient by up to a quarter, or by 0.04 × 10²¹ V/m² where it is small."]}, "run_times": {"this_property": ["Our DFT code, r²SCAN single point with electric field gradients, 2 runs (9 atoms, spin-polarised): 57 s (1,088 k-points) and 2.0 min (2,200 k-points) on 16 vCPUs (AMD EPYC)."]}}